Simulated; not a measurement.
{"formula": "Cs2MgMnCl6", "space_group": "Fm-3m", "property": "relaxed structure and formation energy", "method": {"name": "r²SCAN+U+rVV10 (U = 1.7 eV on Mn)", "program": "dft", "known_error": "On oxides and halides with a U in our tests, it missed measured formation enthalpies by 0.03 eV per atom and volumes by 2% on average. Its competing phases and elements may have used any of our builds. Put on one zero, their energies agreed within 0.13 meV per atom in nine of ten, but about one magnetic run in fifty ended in another state."}, "notes": ["A learned potential took the relaxation's first steps, and DFT finished it. No distortion of lower symmetry was looked for, except any that an order of spins or orbitals brings, so the crystal may be unstable against one.", "The hull is built from a list of measured and predicted phases of these elements, in the same method. Most of those were relaxed by a learned potential and then loosely by DFT, which in a few left the potential's cell as it was.", "The energies of the metals with a U, and of O₂, F₂ and Cl₂, each have a shift that is fitted to measured formation enthalpies.", "The formation energy is relative to bcc Cs, hcp Mg, Mn's fitted energy and Cl₂'s fitted energy.", "Our list of phases has no other structure of this formula, so none was compared.", "Its gap is called direct or indirect in the zone of the magnetic cell, which is twice as large as the crystal's primitive cell and folds its bands.", "In our tests on five chlorides and bromides, the gap in r²SCAN with a U was up to 1.5 eV too narrow.", "r²SCAN+U+rVV10 can choose the wrong magnetic order, or give one to a crystal that really has none."], "values": {"formation_energy_eV_per_atom": -2.122, "energy_above_hull_meV_per_atom": 11, "band_gap_eV": 4.49, "gap_is_direct": true, "least_direct_gap_eV": 4.49, "density_g_per_cm3": 3.56, "volume_Å3_per_atom": 25.99, "magnetic_order": "antiferromagnetic", "kind_of_order_is_decided_in_this_method": true, "net_moment_μB_per_formula_unit": 0.0, "dimensions_of_bonding": 3, "is_polar": false, "nearest_neighbours_Å": {"Mg–Cl": 2.52, "Mn–Cl": 2.55, "Cs–Cl": 3.58}, "neighbours": {"Cs": "12 Cl at 3.58 Å [CsCl₁₂ cuboctahedron]", "Mg": "6 Cl at 2.52 Å [MgCl₆ octahedron]", "Mn": "6 Cl at 2.55 Å [MnCl₆ octahedron]", "Cl": "1 Mg at 2.52 Å, 1 Mn at 2.55 Å and 4 Cs at 3.58 Å"}, "lowest_mixture_of_other_formulas": [{"formula": "CsMgCl3", "space_group": "P6_3/mmc", "share_of_atoms": 0.5, "formation_energy_eV_per_atom": -2.285, "structure_is_from": "the Materials Project"}, {"formula": "CsMnCl3", "space_group": "R-3m", "share_of_atoms": 0.5, "formation_energy_eV_per_atom": -1.982, "structure_is_from": "the Materials Project"}], "energy_above_that_mixture_meV_per_atom": 11}, "structure": {"cell": {"a": 10.13}, "sites": [["Cs", "8c", 0.25, 0.25, 0.25], ["Mg", "4a", 0, 0, 0], ["Mn", "4b", 0.5, 0.5, 0.5], ["Cl", "24e", 0.2485, 0, 0]], "relaxed_in": "r²SCAN+U+rVV10 (U = 1.7 eV on Mn)", "before_relaxation": {"source": "a calculated one from the Alexandria database", "space_group": "Fm-3m", "cell": {"a": 10.279}, "sites": [["Cs", "8c", 0.25, 0.25, 0.25], ["Mg", "4a", 0, 0, 0], ["Mn", "4b", 0.5, 0.5, 0.5], ["Cl", "24e", 0.2496, 0, 0]]}}, "notes_on_the_results": {"notes": ["Through its 6 Cl, Mg shares corners with 6 Mn. Through its 6 Cl, Mn shares corners with 6 Mg. That count leaves out Cs.", "Occupations of the d shells' natural orbitals, out of 1 for each spin, with U = 1.7 eV on Mn: Mn, majority 1.00 × 3, 0.99 × 2 and minority 0.09 × 2, 0.03 × 3."]}, "run_times": {"relaxation_and_ground_state": ["The learned potential PET-OMat, first guess at the structure, which DFT may not use (10 atoms): 8 s on 4 vCPUs (Intel Xeon).", "r²SCAN+U+rVV10 single point, 4 runs (spin-polarised): from 10 s (10 atoms, 4×4×4 k-mesh, light settings) to 20 s (20 atoms, 32 k-points, light settings) on 4 vCPUs (Intel Xeon), summing to 60 s.", "r²SCAN+U+rVV10 single point, 2 runs (20 atoms, spin-polarised): 6 s (32 k-points, light settings) and 14 s (108 k-points) on 16 vCPUs (Intel Xeon).", "r²SCAN+U+rVV10 relaxation (10 atoms, 4×4×4 k-mesh, spin-polarised, 5 steps): 11 s on 16 vCPUs (Intel Xeon).", "r²SCAN+U+rVV10 single point with band energies, 2 runs (20 atoms, 108 k-points, spin-polarised): 22 s (bands at 29 k-points) and 25 s (bands at 3 k-points) on 16 vCPUs (Intel Xeon).", "Together these used 25 vCPU-minutes."]}}